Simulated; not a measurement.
{"formula": "SrGaSbO5", "space_group": "C2/c", "property": "large polarons", "method": {"name": "r²SCAN, by Fröhlich's model and Feynman's solution of it, from the band masses, the Born charges and the vibrations at Γ", "program": "dft", "known_error": "In our tests on six simple semiconductors and halides, the electrons' coupling lay within 20% of the value that follows from measurements in five (listed by Devreese, arXiv:cond-mat/0004497) and was half of it in CuCl (whose measured phonon we took from memory), and holes, edges of d or f bands and compounds of Pb, Bi or Po weren't tested."}, "notes": ["Spin–orbit coupling is left out. Where an edge is made of the levels of Sb, other than s levels, it can change that carrier's mass severalfold, and the other values change with the mass.", "Masses are in electron masses, at the polar phonons' energy from each band edge, and α is the Fröhlich coupling. The model leaves out short-range forces, which can trap a carrier whatever its α.", "Here k is in the reciprocal vectors of the cell that is given.", "The remaining notes are on the crystal's structure and ground state.", "The gap in r²SCAN is typically 20 to 30% too narrow, by our tests."], "caution": "Some of these results are doubtful; see the notes after them.", "values": {"electron_frohlich_coupling": 1.85, "electron_polaron_binding_meV": 107, "electron_polaron_mass_m_e": 0.49, "hole_frohlich_coupling": 5.77, "hole_polaron_binding_meV": null, "hole_polaron_mass_m_e": null, "mean_longitudinal_polar_phonon_meV": 56}, "structure": {"cell": {"a": 6.868, "b": 9.275, "c": 7.376, "beta": 113.97}, "sites": [["Sr", "4e", 0, 0.3346, 0.25], ["Ga", "4e", 0, 0.6893, 0.25], ["Sb", "4a", 0, 0, 0], ["O", "4e", 0, 0.0699, 0.25], ["O", "8f", 0.0993, 0.1987, 0.5994], ["O", "8f", 0.1979, 0.4389, 0.9188]], "relaxed_in": "r²SCAN", "starting_structure": "a calculated one from the Alexandria database"}, "ground_state": {"method": "r²SCAN", "program": "dft", "energy_above_hull_meV_per_atom": 0, "magnetic_order": "none"}, "notes_on_the_results": {"notes": ["ε∞ is 3.50 and ε₀ is 10.7, and 1/ε∞ − 1/ε₀, as a mean over directions, is 0.191. The longitudinal polar modes that screen most lie between 21 and 100 meV. One mean stands for them only roughly.", "Electrons, at Γ: the conductivity mass is 0.35, and α uses ⟨√m⟩² = 0.35. Summed over the polar modes, α is 1.85, and with a mean phonon of 56 meV the length √(ħ/2mω) is 14.0 Å. The polaron is bound by 107 meV, and its mass is 0.49.", "Holes, at a point near k = (0.28, 0, −0.14): the conductivity mass is 3.1, and α uses ⟨√m⟩² = 3.5. Summed over the polar modes, α is 5.77, and with a mean phonon of 57 meV the length √(ħ/2mω) is 4.4 Å. The polaron is bound by 366 meV, and its mass is 37. With the band's anisotropy, the coupling is taken to add to the polaron's mass as α = 6.75 would in a round band. By direction and band, the masses run from about 1.6 to 5.6 or more, so one mass stands for them only roughly. The polaron's binding and mass count as no value, since so strongly coupled a carrier may well trap itself and hop, which a large polaron's model doesn't describe."]}, "run_times": {"this_property": ["r²SCAN DFPT Γ-point phonons, permittivity and Born charges with their ground state (16 atoms, 45 k-points, further k-points of its own for the field's response): 61 s on 16 vCPUs (Intel Xeon).", "r²SCAN single point with band energies, 2 runs (16 atoms, 45 k-points): 7 s (bands at 105 k-points) and 13 s (bands at 197 k-points) on 16 vCPUs.", "r²SCAN single point with band energies (16 atoms, 45 k-points, bands at 1 k-point): 15 s on 4 vCPUs (Intel Xeon).", "Together these used 23 vCPU-minutes."]}}